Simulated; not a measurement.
{"formula": "Tl6SeI2Br2", "space_group": "C2/m", "property": "Bader charges", "method": {"name": "r²SCAN+rVV10, with Bader's analysis of the density", "program": "our DFT code", "known_error": "In our tests on over 100 crystals, our DFT code's and VASP's mean charges of an element differed by 0.01 e in the median, and by about 0.3 e at most, in perchlorates, where our DFT code's match a calculation with all the electrons."}, "notes": ["Sites are numbered by element in the order of the structure's list, and are given only where an element's atoms differ by 0.05 e or more.", "A Bader charge is not an oxidation state: in a salt it's usually smaller, and in an alloy it also counts how the atoms share the space.", "Our own script averages the atoms' charges, and gives any maximum of the density on a bond between two like atoms of a non-metal or metalloid to those atoms.", "The values leave out spin–orbit coupling.", "The remaining notes are on the crystal's structure and ground state.", "Without spin–orbit coupling, the gap in r²SCAN+rVV10 of a halide of Tl or Pb is typically about 10% too narrow.", "With spin–orbit coupling a gap in r²SCAN+rVV10 is usually too narrow, so it needn't be nearer the real one than the gap without."], "caution": "The crystal's structure or ground state is in some doubt; see the notes after the results.", "structure": {"cell": {"a": 7.066, "b": 14.469, "c": 8.354, "beta": 114.99}, "sites": [["Tl", "4i", 0.2742, 0, 0.8108], ["Tl", "8j", 0.3069, 0.1408, 0.2605], ["Se", "2a", 0, 0, 0], ["I", "4h", 0, 0.1514, 0.5], ["Br", "4g", 0, 0.288, 0]], "relaxed_in": "r²SCAN+rVV10", "starting_structure": "a calculated one from the Alexandria database"}, "values": {"mean_charges_e": {"Tl": 0.55, "Se": -0.9, "I": -0.57, "Br": -0.63}, "charges_of_unlike_sites_e": {"Tl1": 0.52, "Tl2": 0.57}, "mean_basin_volumes_Å3": {"Tl": 32.3, "Se": 33.5, "I": 45.8, "Br": 34.0}}, "ground_state": {"method": "r²SCAN+rVV10", "program": "our DFT code", "energy_above_hull_meV_per_atom": 53, "magnetic_order": "none"}, "notes_on_the_results": {"notes": ["The remaining notes are on the crystal's structure and ground state.", "The crystal's relaxation moved far from the starting structure."]}, "run_times": {"this_property": ["Our DFT code, r²SCAN+rVV10 single point with Bader charges (11 atoms, 108 k-points): 22 s on 16 vCPUs (Intel Xeon)."]}}